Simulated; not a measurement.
{"formula": "TiNbSe4", "space_group": "P2/m", "property": "relaxed structure and formation energy", "method": {"name": "r²SCAN+rVV10", "program": "dft", "known_error": "On layered crystals in our tests, it missed measured formation enthalpies by 0.08 eV per atom and volumes by 1.9% on average. Its competing phases and elements may have used any of our builds. Put on one zero, their energies agreed within 0.13 meV per atom in nine of ten, but about one magnetic run in fifty ended in another state."}, "notes": ["A learned potential took the relaxation's first steps, and DFT finished it. No distortion of lower symmetry was looked for, except any that an order of spins or orbitals brings, so the crystal may be unstable against one.", "The hull is built from a list of measured and predicted phases of these elements, in the same method. Most of those were relaxed by a learned potential and then loosely by DFT, which in a few left the potential's cell as it was.", "In our tests the cohesive energies of 22 transition metals missed by 0.4 eV per atom on average, and a compound carries its elements' errors in proportion.", "The states at the Fermi level are averaged over about 0.1 eV.", "A label such as Se1 counts that element's sites, in the structure's order.", "The formation energy is relative to ω-Ti (lower in r²SCAN+rVV10 than its usual form), bcc Nb and trigonal Se."], "values": {"formation_energy_eV_per_atom": -1.119, "energy_above_hull_meV_per_atom": 37, "cohesive_energy_eV_per_atom": 4.87, "band_gap_eV": 0.0, "states_at_fermi_level_per_eV_per_atom": 0.41, "unenhanced_sommerfeld_coefficient_mJ_per_K2_per_mol_of_atoms": 0.97, "density_g_per_cm3": 5.58, "volume_Å3_per_atom": 22.65, "magnetic_order": "none", "dimensions_of_bonding": 2, "is_polar": false, "nearest_neighbours_Å": {"Ti–Se": 2.56, "Nb–Se": 2.59}, "neighbours": {"Ti": "6 Se at 2.56 Å [TiSe₆ octahedron, angles 85 to 95°]", "Nb": "6 Se (2 at 2.59 and 4 at 2.60 Å), 2 Nb at 3.51 Å and 4 Ti at 3.51 Å [NbSe₆ octahedron, angles 85 to 95°]", "Se1": "1 Ti at 2.56 Å and 2 Nb at 2.60 Å", "Se2": "2 Ti at 2.56 Å and 1 Nb at 2.59 Å"}, "shortest_distances_of_other_pairs_Å": {"Ti–Ti": 3.51}, "lowest_mixture_of_other_formulas": [{"formula": "NbSe2", "space_group": "P6_3/mmc", "share_of_atoms": 0.5, "formation_energy_eV_per_atom": -1.009, "structure_is_from": "the Materials Project"}, {"formula": "TiSe2", "space_group": "P-3m1", "share_of_atoms": 0.5, "formation_energy_eV_per_atom": -1.304, "structure_is_from": "the Materials Project"}], "energy_above_that_mixture_meV_per_atom": 37}, "structure": {"cell": {"a": 6.088, "b": 3.506, "c": 6.672, "beta": 107.39}, "sites": [["Ti", "1a", 0, 0, 0], ["Nb", "1e", 0.5, 0.5, 0], ["Se", "2m", 0.2456, 0, 0.748], ["Se", "2n", 0.2438, 0.5, 0.2472]], "relaxed_in": "r²SCAN+rVV10", "before_relaxation": {"source": "a calculated one from the Alexandria database", "space_group": "P2/m", "cell": {"a": 6.071, "b": 3.506, "c": 7.116, "beta": 106.15}, "sites": [["Ti", "1a", 0, 0, 0], ["Nb", "1e", 0.5, 0.5, 0], ["Se", "2m", 0.2504, 0, 0.7603], ["Se", "2n", 0.2375, 0.5, 0.2346]]}}, "notes_on_the_results": {"notes": ["Through its 6 Se, Ti shares edges with 2 Ti and 4 Nb. Through its 6 Se, Nb shares edges with 4 Ti and 2 Nb.", "The strongest bonds, judged by their lengths, form layers, and the shortest contact between those is Se–Se at 3.74 Å.", "Another structure of this formula, one built by analogy in space group C2/m, lies 9 meV per atom below the crystal. That structure has a formation energy of −1.128 eV per atom and 22.1 Å³ per atom, and is listed with 6 atoms in its primitive cell. On its own mesh of k-points, that structure's gap is zero in r²SCAN+rVV10.", "No lower state came from starting with parallel or opposed spins. The first, coarse run had moments, which died in the relaxation."]}, "run_times": {"relaxation_and_ground_state": ["The learned potential PET-MAD, first guess at the structure, which DFT may not use (6 atoms): 14 s on 4 vCPUs (AMD EPYC).", "r²SCAN+rVV10 single point, 8 runs (6 atoms): from 10 s (240 k-points, light settings) to 20 s (240 k-points, spin-polarised, light settings) on 4 vCPUs (AMD EPYC), summing to 1.9 min.", "r²SCAN+rVV10 single point, 4 runs (12 atoms, 120 k-points, spin-polarised, light settings): 14 to 16 s each on 16 vCPUs (AMD EPYC), summing to 59 s.", "r²SCAN+rVV10 relaxation, 3 runs (6 atoms): from 18 s (672 k-points, 6 steps) to 21 s (280 k-points, spin-polarised, 8 steps) on 16 vCPUs (AMD EPYC), summing to 59 s.", "r²SCAN+rVV10 single point with band energies (6 atoms, 336 k-points, bands at 456 k-points): 9 s on 16 vCPUs (AMD EPYC).", "Together these used 43 vCPU-minutes."]}}